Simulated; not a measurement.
{"formula": "Ba5Ge2As", "space_group": "I4/mcm", "property": "Bader charges", "method": {"name": "r²SCAN, with Bader's analysis of the density", "program": "our DFT code", "known_error": "In our tests on over 100 crystals, our DFT code's and VASP's mean charges of an element differed by 0.01 e in the median, and by about 0.3 e at most, in perchlorates, where our DFT code's match a calculation with all the electrons."}, "notes": ["Sites are numbered by element in the order of the structure's list, and are given only where an element's atoms differ by 0.05 e or more.", "A Bader charge is not an oxidation state: in a salt it's usually smaller, and in an alloy it also counts how the atoms share the space.", "Our own script averages the atoms' charges, and gives any maximum of the density on a bond between two like atoms of a non-metal or metalloid to those atoms.", "Electrons between the atoms, as in an electride, count as an atom's unless the density has a maximum there.", "The remaining notes are on the crystal's structure and ground state.", "r²SCAN can give a metal moments that are too large, or that the real one lacks, and can choose the wrong order."], "caution": "The crystal's structure or ground state is in some doubt; see the notes after the results.", "structure": {"cell": {"a": 8.668, "c": 15.87}, "sites": [["Ba", "4c", 0, 0, 0], ["Ba", "16l", 0.176, 0.676, 0.1445], ["Ge", "8h", 0.3917, 0.8917, 0], ["As", "4a", 0, 0, 0.25]], "relaxed_in": "r²SCAN", "starting_structure": "a calculated one from the Alexandria database"}, "values": {"mean_charges_e": {"Ba": 1.09, "Ge": -1.66, "As": -1.96}, "charges_of_unlike_sites_e": {"Ba1": 1.15, "Ba2": 1.07}, "mean_basin_volumes_Å3": {"Ba": 32.9, "Ge": 40.1, "As": 49.5}, "electrons_outside_the_atoms_per_formula_unit": 0.17}, "ground_state": {"method": "r²SCAN", "program": "our DFT code", "energy_above_hull_meV_per_atom": 36, "magnetic_order": "ferromagnetic", "kind_of_order_is_decided_in_this_method": false}, "notes_on_the_results": {"notes": ["The density has maxima away from the nuclei, whose 0.17 electrons per formula unit belong to no atom.", "The remaining notes are on the crystal's structure and ground state.", "The magnetic order is undecided, since a rougher run with opposed spins, which are slight within the atomic spheres, ended near or below parallel spins and wasn't followed up."]}, "run_times": {"this_property": ["Our DFT code, r²SCAN single point with Bader charges (16 atoms, 75 k-points, spin-polarised): 30 s on 16 vCPUs (AMD EPYC)."]}}